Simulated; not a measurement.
{"material": "ScSi on O-terminated diamond(111)", "family": "contacts to diamond", "design": {"semiconductor": "diamond", "face": "(111)", "contact": "ScSi", "termination": "O"}, "name": "ScSi on O-terminated diamond(111)", "semiconductor": "diamond", "semiconductor_face": "(111)", "contact": "ScSi", "contact_structure": "CrB type", "contact_space_group": "Cmcm", "spin": "none, so any magnetic order is left out", "terminating_element": "O", "segregated_element": null, "method": "Periodic cells of alternating semiconductor and contact, each with two interfaces and its own orientation of the contact, which takes the strain. The learned potential PET-MAD chose each cell's endings and arrangement. Our DFT code then relaxed all but the semiconductor's middle in r²SCAN (PAW, 480 eV). A barrier joins r²SCAN's Fermi level to the bulk's HSE06 band edges through the electrostatic potential in that middle, with spin–orbit coupling in the valence edge. It and the interface energy are means of the cell's two interfaces. The interface energy is against the bulk semiconductor and the strained contact, whose strain energy is the learned potential's, at the chemical potentials given, which are in the middle of any range that is left free, and against the pure element for any added atoms. That with no reservoir has each cell at the potentials that favour it least, of those that the two crystals allow. A relaxation has settled once its forces are under 0.12 eV/Å and the next step promises under 0.03 eV, or once they are under 0.35 eV/Å and two steps have gained under 0.03 eV.", "check_against_measurements": {"summary": "This method failed its comparison with measurements on such contacts. Against published hole barriers of 38 contacts on bare or terminated diamond, it was 0.62 eV off (root mean square), and 0.31 eV too high on average. The difference between two contacts or terminations was 0.66 eV off, which ties with the 0.67 eV of predicting none. Compounds and interface energies are unchecked. That comparison came before terminated faces were made to keep their order, and a rerun of most of those cases was no better. The calculated gap is 5.30 eV, against a measured 5.47 (as quoted by Baumann and Nemanich, Journal of Applied Physics 83, 2072, 1998). So these values are this method's, and aren't known to be a real contact's.", "properties": {}}, "notes": ["with one cell, the barrier is that of the arrangement found, and another search could give a different one", "the interface energy includes the added atoms' binding, against their own gas or crystal, so it can be negative", "every interface is clean and at 0 K; the search lets the outer 3 to 4 Å of each crystal mix, which for a reactive metal can take up most or all of the contact, as that may be only 11 Å thick", "the search is short and can miss the lowest arrangement, and the barriers have no image lowering or band bending", "the k-mesh is shifted to leave out the zone's centre, so states at a band's very edge aren't sampled; a negative barrier means that the Fermi level lies in the band, and its size is rough", "VASP supplied the band edges' small steps from the k-mesh to the true extrema, and the spin–orbit shift", "each face has one terminating atom for each of its outer atoms, and the search favoured arrangements that keep that layer on it under the contact"], "electron_barrier_eV": 2.87, "hole_barrier_eV": 2.43, "hse06_band_gap_eV": 5.3, "interface_energy_J_per_m2": -5.55, "interface_energy_with_no_reservoir_J_per_m2": -5.42, "values_are": "means over the cells", "cells_without_a_result": 0, "barrier_standard_error_eV": 0.52, "barrier_standard_error_is": "from the 0.52 eV by which such a contact's cells usually scatter", "chemical_potentials_against_the_elements_eV": {"C": 0.0, "Sc": -0.89, "Si": -0.89}, "cells": [{"contact_face": "(001)", "contact_strains_percent": [-0.9, -6.5], "area_angstrom2": 54.9, "formula": "C200O20Sc21Si20", "electron_barrier_eV": 2.87, "hole_barrier_eV": 2.43, "interface_energy_J_per_m2": -5.55, "rough_electron_barriers_at_the_semiconductors_upper_and_lower_faces_from_the_field_in_its_middle_eV": [2.67, 3.07], "k_mesh": [6, 4, 1], "largest_force_eV_per_angstrom": 0.291, "relaxation_settled": true, "thickest_mixed_layer_angstrom": 0.0, "contact_atoms": 41, "contact_atoms_over_3.6_angstrom_from_the_semiconductors": 30, "structure_from_the_learned_potential": {"lattice_angstrom": [[-5.035, 0.0, 0.0], [-1.259, -10.902, 0.0], [0.086, -2.053, 36.392]], "species": ["Sc", "Sc", "Sc", "Si", "Si", "Si", "Sc", "Sc", "Sc", "Si", "Si", "O", "O", "O", "O", "O", "O", "O", "O", "O", "O", "C", "C", "C", "C", "C", "C", "C", "C", "C", "C", "C", "C", "C", "C", "C", "C", "C", "C", "C", "C", "C", "C", "C", "C", "C", "C", "C", "C", "C", "C", "C", "C", "C", "C", "C", "C", "C", "C", "C", "C", "C", "C", "C", "C", "C", "C", "C", "C", "C", "C", "C", "C", "C", "C", "C", "C", "C", "C", "C", "C", "C", "C", "C", "C", "C", "C", "C", "C", "C", "C", "C", "C", "C", "C", "C", "C", "C", "C", "C", "C", "C", "C", "C", "C", "C", "C", "C", "C", "C", "C", "C", "C", "C", "C", "C", "C", "C", "C", "C", "C", "C", "C", "C", "C", "C", "C", "C", "C", "C", "C", "C", "C", "C", "C", "C", "C", "C", "C", "C", "C", "C", "C", "C", "C", "C", "C", "C", "C", "C", "C", "C", "C", "C", "C", "C", "C", "C", "C", "C", "C", "C", "C", "C", "C", "C", "C", "C", "C", "C", "C", "C", "C", "C", "C", "C", "C", "C", "C", "C", "C", "C", "C", "C", "C", "C", "C", "C", "C", "C", "C", "C", "C", "C", "C", "C", "C", "C", "C", "C", "C", "C", "C", "C", "C", "C", "C", "C", "C", "C", "C", "C", "C", "C", "C", "C", "C", "C", "C", "C", "C", "O", "O", "O", "O", "O", "O", "O", "O", "O", "O", "Si", "Si", "Si", "Sc", "Sc", "Sc", "Si", "Sc", "Si", "Sc", "Sc", "Si", "Sc", "Sc", "Sc", "Si", "Si", "Si", "Si", "Si", "Si", "Sc", "Sc", "Sc", "Sc", "Sc", "Sc", "Si", "Si", "Si"], "cartesian_positions_angstrom": [[-5.53, -7.114, -13.631], [-4.126, -10.814, -13.459], [-1.599, -3.66, -13.331], [-0.358, -0.983, -13.294], [-4.1, -4.672, -13.336], [-2.961, -8.253, -13.34], [-1.276, -9.326, -11.225], [-3.641, -6.671, -11.183], [-4.206, -2.439, -11.137], [-1.248, -4.981, -10.786], [-2.54, -0.029, -10.773], [-5.048, -5.788, -9.927], [-2.557, -1.452, -9.932], [-1.214, -3.598, -9.912], [-1.278, -8.0, -9.9], [-2.562, -10.198, -9.906], [-3.776, -8.005, -9.877], [-5.016, -10.179, -9.872], [-2.448, -5.768, -9.868], [-5.074, -1.398, -9.858], [-3.74, -3.694, -9.853], [-1.263, -7.992, -8.511], [-3.782, -7.997, -8.499], [-5.047, -1.449, -8.488], [-3.766, -3.639, -8.486], [-1.247, -3.619, -8.478], [-2.531, -1.45, -8.484], [-5.036, -5.806, -8.478], [-2.53, -10.182, -8.464], [-5.035, -10.175, -8.449], [-2.505, -5.804, -8.446], [-5.038, -7.264, -7.987], [-1.266, -9.449, -7.973], [-2.52, -7.268, -7.97], [-2.514, -2.897, -7.974], [-3.774, -5.083, -7.964], [-3.777, -9.444, -7.945], [-5.032, -2.905, -7.96], [-1.252, -5.074, -7.949], [-1.266, -0.73, -7.959], [-3.786, -0.731, -7.953], [-5.039, -7.262, -6.436], [-2.519, -7.265, -6.423], [-1.266, -9.449, -6.421], [-3.778, -9.441, -6.41], [-3.779, -5.09, -6.422], [-2.513, -2.909, -6.423], [-5.038, -2.907, -6.421], [-1.252, -5.085, -6.415], [-1.268, -0.727, -6.417], [-3.779, -0.732, -6.418], [-5.042, -8.714, -5.913], [-3.78, -6.539, -5.906], [-3.777, -2.186, -5.907], [-2.518, -8.717, -5.903], [-2.516, -4.364, -5.908], [-1.262, -10.904, -5.912], [-3.782, -10.9, -5.905], [-5.034, -4.358, -5.903], [-1.258, -6.54, -5.909], [-1.26, -2.179, -5.906], [-5.037, -8.713, -4.371], [-3.777, -2.18, -4.366], [-3.778, -6.542, -4.364], [-3.781, -10.9, -4.367], [-5.031, -4.358, -4.365], [-2.521, -8.72, -4.36], [-2.519, -4.362, -4.366], [-6.295, -10.901, -4.37], [-1.261, -2.176, -4.366], [-1.256, -6.543, -4.366], [-5.034, -1.452, -3.854], [-2.522, -1.451, -3.852], [-5.039, -10.168, -3.856], [-1.26, -7.994, -3.852], [-2.519, -10.177, -3.854], [-3.779, -7.991, -3.853], [-5.035, -5.814, -3.855], [-2.517, -5.818, -3.856], [-3.775, -3.63, -3.851], [-1.259, -3.632, -3.854], [-5.036, -1.454, -2.313], [-2.518, -1.454, -2.313], [-5.036, -10.175, -2.313], [-1.259, -7.995, -2.313], [-2.518, -10.175, -2.313], [-3.777, -7.995, -2.313], [-5.036, -5.814, -2.313], [-2.518, -5.814, -2.313], [-3.777, -3.634, -2.313], [-1.259, -3.634, -2.313], [-3.777, -0.727, -1.799], [-1.259, -0.727, -1.799], [-3.777, -9.448, -1.799], [-5.036, -7.268, -1.799], [-1.259, -9.448, -1.799], [-2.518, -7.268, -1.799], [-3.777, -5.088, -1.799], [-1.259, -5.088, -1.799], [-2.518, -2.907, -1.799], [-5.036, -2.907, -1.799], [-3.777, -0.727, -0.257], [-1.259, -0.727, -0.257], [-3.777, -9.448, -0.257], [-5.036, -7.268, -0.257], [-1.259, -9.448, -0.257], [-2.518, -7.268, -0.257], [-3.777, -5.088, -0.257], [-1.259, -5.088, -0.257], [-2.518, -2.907, -0.257], [-5.036, -2.907, -0.257], [-3.777, -10.902, 0.257], [-1.259, -10.902, 0.257], [-2.518, -8.722, 0.257], [-3.777, -6.541, 0.257], [-5.036, -8.722, 0.257], [-1.259, -6.541, 0.257], [-2.518, -4.361, 0.257], [-5.036, -4.361, 0.257], [-1.259, -2.18, 0.257], [-3.777, -2.18, 0.257], [-3.777, -10.902, 1.799], [-1.259, -10.902, 1.799], [-2.518, -8.722, 1.799], [-3.777, -6.541, 1.799], [-5.036, -8.722, 1.799], [-1.259, -6.541, 1.799], [-2.518, -4.361, 1.799], [-5.036, -4.361, 1.799], [-1.259, -2.18, 1.799], [-3.777, -2.18, 1.799], [-2.518, -10.175, 2.313], [-5.036, -10.175, 2.313], [-1.259, -7.995, 2.313], [-2.518, -5.814, 2.313], [-3.777, -7.995, 2.313], [-5.036, -5.814, 2.313], [-1.259, -3.634, 2.313], [-3.777, -3.634, 2.313], [-5.036, -1.454, 2.313], [-2.518, -1.454, 2.313], [-2.52, -10.175, 3.854], [-5.037, -10.173, 3.854], [-1.257, -7.995, 3.855], [-2.516, -5.812, 3.851], [-3.774, -7.996, 3.856], [-5.031, -5.813, 3.853], [-1.261, -3.634, 3.856], [-3.776, -3.633, 3.855], [-5.039, -1.453, 3.856], [-2.523, -1.455, 3.855], [-2.514, -7.265, 4.365], [-1.256, -5.089, 4.365], [-3.777, -9.449, 4.368], [-5.034, -7.267, 4.365], [-3.773, -5.086, 4.37], [-3.78, -0.724, 4.364], [-1.261, -9.449, 4.366], [-5.037, -2.909, 4.362], [-2.518, -2.907, 4.363], [-1.265, -0.727, 4.364], [-2.516, -7.267, 5.904], [-5.035, -7.262, 5.904], [-1.259, -5.084, 5.906], [-3.776, -9.447, 5.909], [-3.777, -5.089, 5.909], [-3.779, -0.724, 5.906], [-5.038, -2.913, 5.903], [-2.521, -2.911, 5.902], [-1.261, -0.726, 5.906], [-1.26, -9.447, 5.909], [-1.258, -6.539, 6.413], [-5.034, -4.364, 6.421], [-1.262, -2.182, 6.411], [-2.519, -4.362, 6.418], [-3.773, -6.544, 6.412], [-3.779, -10.9, 6.414], [-5.034, -8.717, 6.409], [-3.781, -2.18, 6.411], [-2.52, -8.719, 6.414], [-0.003, 0.001, 6.416], [-1.259, -2.177, 7.954], [-5.03, -4.363, 7.962], [-2.518, -4.359, 7.96], [-3.771, -6.545, 7.948], [-1.251, -6.544, 7.952], [-3.785, -2.176, 7.955], [-2.523, 0.004, 7.956], [-5.036, -8.72, 7.955], [-2.52, -8.725, 7.957], [-0.01, 0.004, 7.961], [-2.511, -5.82, 8.457], [-2.524, -1.451, 8.465], [-1.262, -7.997, 8.464], [-5.022, -5.823, 8.463], [-1.251, -3.63, 8.468], [-5.043, -10.174, 8.475], [-3.78, -3.629, 8.477], [-2.528, -10.175, 8.479], [-3.773, -7.995, 8.469], [-5.043, -1.447, 8.478], [-2.505, -5.813, 9.988], [-2.526, -1.455, 9.996], [-1.251, -3.631, 10.01], [-5.021, -5.824, 10.006], [-5.042, -10.173, 10.025], [-1.261, -7.996, 10.007], [-3.777, -3.631, 10.028], [-3.779, -7.991, 10.015], [-2.533, -10.174, 10.032], [-5.046, -1.446, 10.027], [-1.235, -5.086, 10.481], [-2.516, -2.916, 10.503], [-3.788, -0.729, 10.515], [-3.755, -5.093, 10.509], [-1.277, -0.728, 10.523], [-1.279, -9.451, 10.518], [-2.512, -7.264, 10.515], [-5.038, -7.274, 10.531], [-3.785, -9.435, 10.535], [-5.038, -2.886, 10.573], [-1.208, -5.086, 11.894], [-2.519, -2.956, 11.905], [-3.759, -0.727, 11.941], [-1.347, -0.727, 11.948], [-5.042, -7.268, 11.948], [-3.68, -5.141, 11.947], [-1.288, -9.476, 11.961], [-2.495, -7.235, 11.962], [-3.816, -9.425, 11.977], [-5.046, -2.862, 11.989], [-2.573, -1.602, 12.777], [-5.108, -8.685, 12.792], [-2.376, -5.793, 12.834], [-4.926, -4.308, 13.283], [-5.097, -1.001, 13.522], [-2.626, -8.622, 13.568], [-4.123, -6.647, 15.286], [-2.737, -1.941, 15.476], [-2.641, -10.396, 15.495], [-5.215, -9.203, 15.508], [-1.654, -5.591, 15.507], [-5.253, -2.969, 15.534], [-0.203, -1.014, 17.44], [-2.786, -8.232, 17.297], [-4.044, -4.634, 17.333], [-4.063, -10.836, 17.372], [-5.377, -7.164, 17.307], [-1.608, -3.536, 17.374], [-2.665, -10.28, 19.237], [-3.953, -6.624, 19.196], [-5.182, -3.05, 19.278], [-5.271, -9.179, 19.222], [-1.512, -5.561, 19.21], [-2.74, -1.958, 19.29], [-0.272, -0.997, 21.156], [-2.805, -8.234, 21.064], [-4.009, -4.655, 21.176], [-4.124, -10.818, 21.097], [-5.379, -7.137, 21.087], [-1.555, -3.602, 21.18]]}, "structure_relaxed_in_r2scan": {"lattice_angstrom": [[-5.035, 0.0, 0.0], [-1.259, -10.902, 0.0], [0.046, -2.024, 36.369]], "species": ["Sc", "Sc", "Sc", "Si", "Si", "Si", "Sc", "Sc", "Sc", "Si", "Si", "O", "O", "O", "O", "O", "O", "O", "O", "O", "O", "C", "C", "C", "C", "C", "C", "C", "C", "C", "C", "C", "C", "C", "C", "C", "C", "C", "C", "C", "C", "C", "C", "C", "C", "C", "C", "C", "C", "C", "C", "C", "C", "C", "C", "C", "C", "C", "C", "C", "C", "C", "C", "C", "C", "C", "C", "C", "C", "C", "C", "C", "C", "C", "C", "C", "C", "C", "C", "C", "C", "C", "C", "C", "C", "C", "C", "C", "C", "C", "C", "C", "C", "C", "C", "C", "C", "C", "C", "C", "C", "C", "C", "C", "C", "C", "C", "C", "C", "C", "C", "C", "C", "C", "C", "C", "C", "C", "C", "C", "C", "C", "C", "C", "C", "C", "C", "C", "C", "C", "C", "C", "C", "C", "C", "C", "C", "C", "C", "C", "C", "C", "C", "C", "C", "C", "C", "C", "C", "C", "C", "C", "C", "C", "C", "C", "C", "C", "C", "C", "C", "C", "C", "C", "C", "C", "C", "C", "C", "C", "C", "C", "C", "C", "C", "C", "C", "C", "C", "C", "C", "C", "C", "C", "C", "C", "C", "C", "C", "C", "C", "C", "C", "C", "C", "C", "C", "C", "C", "C", "C", "C", "C", "C", "C", "C", "C", "C", "C", "C", "C", "C", "C", "C", "C", "C", "C", "C", "C", "C", "C", "O", "O", "O", "O", "O", "O", "O", "O", "O", "O", "Si", "Si", "Si", "Sc", "Sc", "Sc", "Si", "Sc", "Si", "Sc", "Sc", "Si", "Sc", "Sc", "Sc", "Si", "Si", "Si", "Si", "Si", "Si", "Sc", "Sc", "Sc", "Sc", "Sc", "Sc", "Si", "Si", "Si"], "cartesian_positions_angstrom": [[-5.508, -7.134, -13.634], [-4.116, -10.818, -13.45], [-1.57, -3.663, -13.343], [-0.361, -1.015, -13.237], [-4.082, -4.698, -13.294], [-2.95, -8.268, -13.312], [-1.288, -9.356, -11.266], [-3.608, -6.675, -11.201], [-4.168, -2.433, -11.156], [-1.263, -4.972, -10.773], [-2.535, -0.026, -10.769], [-5.049, -5.791, -9.935], [-2.551, -1.467, -9.925], [-1.22, -3.594, -9.89], [-1.271, -8.009, -9.913], [-2.544, -10.213, -9.894], [-3.778, -7.99, -9.865], [-5.014, -10.178, -9.869], [-2.451, -5.772, -9.855], [-5.07, -1.418, -9.851], [-3.743, -3.687, -9.84], [-1.26, -7.992, -8.531], [-3.775, -7.983, -8.502], [-5.04, -1.45, -8.493], [-3.765, -3.638, -8.486], [-1.242, -3.624, -8.475], [-2.524, -1.457, -8.487], [-5.031, -5.812, -8.487], [-2.523, -10.178, -8.464], [-5.031, -10.176, -8.456], [-2.504, -5.81, -8.444], [-5.038, -7.266, -7.985], [-1.258, -9.445, -7.985], [-2.51, -7.266, -7.97], [-2.508, -2.904, -7.97], [-3.771, -5.087, -7.962], [-3.775, -9.439, -7.96], [-5.029, -2.905, -7.958], [-1.248, -5.082, -7.95], [-1.264, -0.728, -7.967], [-3.776, -0.729, -7.958], [-5.035, -7.265, -6.432], [-2.51, -7.271, -6.428], [-1.258, -9.445, -6.435], [-3.774, -9.444, -6.424], [-3.77, -5.09, -6.422], [-2.507, -2.897, -6.426], [-5.03, -2.904, -6.422], [-1.249, -5.086, -6.417], [-1.262, -0.721, -6.425], [-3.776, -0.728, -6.422], [-5.035, -8.72, -5.915], [-3.77, -6.542, -5.912], [-3.77, -2.18, -5.908], [-2.513, -8.722, -5.911], [-2.51, -4.353, -5.916], [-1.258, -10.897, -5.914], [-3.778, -10.899, -5.906], [-5.028, -4.359, -5.904], [-1.254, -6.54, -5.91], [-1.252, -2.173, -5.907], [-5.032, -8.72, -4.368], [-3.773, -2.178, -4.366], [-3.776, -6.542, -4.367], [-3.776, -10.902, -4.367], [-5.032, -4.36, -4.363], [-2.514, -8.72, -4.369], [-2.52, -4.36, -4.373], [-6.294, -10.903, -4.37], [-1.257, -2.181, -4.367], [-1.258, -6.544, -4.368], [-5.035, -1.454, -3.854], [-2.514, -1.453, -3.852], [-5.034, -10.176, -3.856], [-1.256, -7.995, -3.854], [-2.517, -10.174, -3.855], [-3.772, -7.994, -3.854], [-5.036, -5.816, -3.854], [-2.515, -5.814, -3.856], [-3.774, -3.631, -3.852], [-1.26, -3.635, -3.854], [-5.036, -1.454, -2.313], [-2.518, -1.454, -2.313], [-5.036, -10.175, -2.313], [-1.259, -7.995, -2.313], [-2.518, -10.175, -2.313], [-3.777, -7.995, -2.313], [-5.036, -5.814, -2.313], [-2.518, -5.814, -2.313], [-3.777, -3.634, -2.313], [-1.259, -3.634, -2.313], [-3.777, -0.727, -1.799], [-1.259, -0.727, -1.799], [-3.777, -9.448, -1.799], [-5.036, -7.268, -1.799], [-1.259, -9.448, -1.799], [-2.518, -7.268, -1.799], [-3.777, -5.088, -1.799], [-1.259, -5.088, -1.799], [-2.518, -2.907, -1.799], [-5.036, -2.907, -1.799], [-3.777, -0.727, -0.257], [-1.259, -0.727, -0.257], [-3.777, -9.448, -0.257], [-5.036, -7.268, -0.257], [-1.259, -9.448, -0.257], [-2.518, -7.268, -0.257], [-3.777, -5.088, -0.257], [-1.259, -5.088, -0.257], [-2.518, -2.907, -0.257], [-5.036, -2.907, -0.257], [-3.777, -10.902, 0.257], [-1.259, -10.902, 0.257], [-2.518, -8.722, 0.257], [-3.777, -6.541, 0.257], [-5.036, -8.722, 0.257], [-1.259, -6.541, 0.257], [-2.518, -4.361, 0.257], [-5.036, -4.361, 0.257], [-1.259, -2.18, 0.257], [-3.777, -2.18, 0.257], [-3.777, -10.902, 1.799], [-1.259, -10.902, 1.799], [-2.518, -8.722, 1.799], [-3.777, -6.541, 1.799], [-5.036, -8.722, 1.799], [-1.259, -6.541, 1.799], [-2.518, -4.361, 1.799], [-5.036, -4.361, 1.799], [-1.259, -2.18, 1.799], [-3.777, -2.18, 1.799], [-2.518, -10.175, 2.313], [-5.036, -10.175, 2.313], [-1.259, -7.995, 2.313], [-2.518, -5.814, 2.313], [-3.777, -7.995, 2.313], [-5.036, -5.814, 2.313], [-1.259, -3.634, 2.313], [-3.777, -3.634, 2.313], [-5.036, -1.454, 2.313], [-2.518, -1.454, 2.313], [-2.518, -10.173, 3.854], [-5.038, -10.177, 3.855], [-1.26, -7.992, 3.855], [-2.516, -5.816, 3.854], [-3.775, -7.995, 3.855], [-5.036, -5.816, 3.853], [-1.259, -3.634, 3.854], [-3.778, -3.636, 3.854], [-5.035, -1.456, 3.855], [-2.516, -1.455, 3.855], [-2.518, -7.268, 4.369], [-1.258, -5.087, 4.37], [-3.779, -9.449, 4.369], [-5.034, -7.269, 4.37], [-3.776, -5.089, 4.368], [-3.776, -0.728, 4.365], [-1.259, -9.446, 4.368], [-5.037, -2.91, 4.368], [-2.519, -2.909, 4.366], [-1.258, -0.725, 4.365], [-2.517, -7.264, 5.909], [-5.034, -7.262, 5.913], [-1.26, -5.083, 5.91], [-3.778, -9.452, 5.911], [-3.775, -5.082, 5.907], [-3.781, -0.734, 5.907], [-5.036, -2.909, 5.909], [-2.519, -2.908, 5.906], [-1.259, -0.73, 5.907], [-1.259, -9.449, 5.911], [-1.258, -6.536, 6.424], [-5.034, -4.363, 6.424], [-1.26, -2.182, 6.423], [-2.518, -4.358, 6.426], [-3.772, -6.534, 6.425], [-3.78, -10.907, 6.421], [-5.036, -8.72, 6.42], [-3.778, -2.186, 6.426], [-2.519, -8.72, 6.417], [-0.001, -0.002, 6.422], [-1.259, -2.178, 7.965], [-5.032, -4.361, 7.965], [-2.517, -4.36, 7.966], [-3.773, -6.544, 7.966], [-1.255, -6.544, 7.966], [-3.781, -2.178, 7.968], [-2.521, 0.003, 7.965], [-5.037, -8.718, 7.966], [-2.519, -8.723, 7.961], [-0.003, 0.006, 7.967], [-2.513, -5.815, 8.473], [-2.522, -1.451, 8.472], [-1.263, -7.996, 8.484], [-5.028, -5.818, 8.48], [-1.254, -3.63, 8.478], [-5.039, -10.172, 8.484], [-3.779, -3.632, 8.485], [-2.523, -10.174, 8.483], [-3.774, -7.996, 8.483], [-5.039, -1.448, 8.483], [-2.505, -5.812, 10.004], [-2.524, -1.457, 10.002], [-1.25, -3.631, 10.012], [-5.018, -5.819, 10.027], [-5.045, -10.169, 10.03], [-1.264, -7.991, 10.026], [-3.774, -3.633, 10.029], [-3.774, -7.988, 10.027], [-2.533, -10.173, 10.033], [-5.044, -1.453, 10.032], [-1.238, -5.083, 10.501], [-2.513, -2.913, 10.519], [-3.783, -0.727, 10.528], [-3.751, -5.09, 10.536], [-1.276, -0.728, 10.531], [-1.281, -9.446, 10.533], [-2.515, -7.255, 10.537], [-5.036, -7.277, 10.554], [-3.787, -9.436, 10.544], [-5.036, -2.9, 10.574], [-1.211, -5.08, 11.901], [-2.51, -2.946, 11.904], [-3.77, -0.721, 11.945], [-1.338, -0.729, 11.942], [-5.045, -7.28, 11.948], [-3.69, -5.118, 11.96], [-1.304, -9.468, 11.953], [-2.496, -7.21, 11.96], [-3.824, -9.429, 11.955], [-5.047, -2.862, 11.95], [-2.574, -1.588, 12.816], [-5.116, -8.701, 12.846], [-2.38, -5.767, 12.883], [-4.934, -4.23, 13.303], [-5.123, -0.894, 13.585], [-2.658, -8.605, 13.551], [-4.077, -6.608, 15.284], [-2.688, -1.914, 15.468], [-2.622, -10.324, 15.552], [-5.189, -9.152, 15.495], [-1.631, -5.544, 15.524], [-5.202, -2.902, 15.557], [-0.217, -0.975, 17.448], [-2.802, -8.206, 17.328], [-4.049, -4.597, 17.331], [-4.065, -10.809, 17.389], [-5.373, -7.125, 17.32], [-1.583, -3.504, 17.393], [-2.677, -10.253, 19.256], [-3.943, -6.578, 19.209], [-5.187, -3.011, 19.299], [-5.271, -9.155, 19.224], [-1.506, -5.526, 19.235], [-2.741, -1.935, 19.305], [-0.322, -0.986, 21.198], [-2.85, -8.219, 21.08], [-4.059, -4.628, 21.219], [-4.171, -10.81, 21.094], [-5.396, -7.124, 21.086], [-1.596, -3.581, 21.19]]}}], "notes_on_the_results": {"notes": ["the search could add or remove atoms at the chemical potentials given, as if from a reservoir, and the interface energy includes what that gained; had the two crystals been their only source, with pure elements left over, the same cells would give −5.42 J/m², or less if those elements reacted in turn"]}, "run_times": ["structure search with the learned potential PET-MAD (261 atoms): 1,651 s on 16 vCPUs (AMD EPYC).", "r²SCAN relaxation in our DFT code (261 atoms): 652 s on 16 vCPUs (AMD EPYC).", "r²SCAN single point in our DFT code (261 atoms): 1,028 s on 16 vCPUs (AMD EPYC)."]}